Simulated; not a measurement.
{"material": "amorphous Ti₅₅Ge₄₅ oxide", "family": "optical oxide films and glasses", "design": {"base": "Ge", "second": "Ti", "second_percent": 55, "third": null, "third_percent": 0, "fourth": null, "fourth_percent": 0}, "nominal_atomic_percent": {"Ge": 15.0, "O": 66.67, "Ti": 18.33}, "method": "One cell of this glass, which learned potentials quenched from the melt and DFT then relaxed. One cell's values scatter about the glass's. Springs kept the hot anions from pairing. So fast a quench leaves more disorder than a real glass has, and the composition may really crystallise or unmix. VASP then calculated the cells in r²SCAN+rVV10 at one k-point, without spin. A cell counts as relaxed if no force is over 0.15 eV/Å. A learned potential proposes how the ions follow a strain or a field, and directions in which it slides are pinned. That can leave one cell's modulus a fifth too high. The moduli are Voigt's averages, an upper bound. Neighbours are counted within 1.32 times the cation's usual distance to its three nearest anions, and their means are over the cations. The mean bond length averages each kind of bond's median. The formation energy is from the elements' crystals and molecules, whose runs had their own cutoff and k-meshes, with no correction. The electrons' responses are plain r²SCAN's. The spectrum is of independent electrons on a finer mesh, with the empty bands raised by HSE06's shift. Tauc's line is fitted where α is 30,000 to 200,000 per cm, and no gap is given where it ends well below the cells' lowest transitions. The index is at 633 nm, from ε∞ in a finite field, with that spectrum's dispersion.", "check_against_measurements": {"summary": "Against measurements on dense films and bulk glasses of oxides and oxynitrides, this method's mean error, and its root-mean-square error in a change, were: density 1% low and 5% (45 cases); Young's modulus 18% low and 21% (29 cases); index 1% high and 3% (34 cases); dielectric constant κ 3% low and 37% (76 cases); Tauc gap 13% low and 23% (31 cases, and 1 with no value). Over amorphous materials of all sorts, they were 1% high and 2% for 50 bond lengths, and 1% high and 13% for 53 coordination numbers. No formation energy or thermal conductivity was compared.", "properties": {"density": {"bar": "met", "least_change_taken_as_resolved": "12%"}, "Young's modulus": {"bar": "missed, with an error in a change of 21% (23% among films), against a bar of 11% and 64% for predicting no change", "least_change_taken_as_resolved": "26%"}, "refractive index": {"bar": "missed, with an error in a change of 4.1% among films, against a bar of 3.5% and 19% for predicting no change", "least_change_taken_as_resolved": "7%"}, "dielectric constant κ": {"bar": "missed, with an error in a change of 37% (45% among films), against a bar of 15% and 90% for predicting no change", "least_change_taken_as_resolved": "57%"}, "Tauc gap": {"bar": "missed, with an error in a change of 23%, against a bar of 9% and 39% for predicting no change", "least_change_taken_as_resolved": "26%"}, "mean bond length": {"bar": "missed, with an error in a change of 2.7% among films, against a bar of 2% and 22% for predicting no change", "least_change_taken_as_resolved": "4%"}, "mean coordination number": {"bar": "missed, with an error in a change of 13% (15% among films), against a bar of 10% and 69% for predicting no change", "least_change_taken_as_resolved": "17%"}}}, "atoms_in_the_cell": {"Ge": 15, "O": 68, "Ti": 19}, "density_g_per_cm3": 3.914, "mean_coordination": 4.706, "mean_bond_length_angstrom": 1.832, "formation_energy_ev_per_atom": -2.571, "failures": ["It gave no elastic constants. They came out unstable, which this method's noise can cause."], "structure_from_the_learned_potential": {"cubic_cell_side_angstrom": 10.923, "positions_angstrom": {"Ge": [[4.8, 6.816, 9.41], [7.631, 9.623, 4.19], [5.137, 4.932, 2.814], [2.259, 3.465, 3.633], [7.49, 3.978, 4.969], [10.44, 4.618, 4.6], [2.277, 9.209, 5.268], [5.606, 7.948, 2.817], [1.892, 6.485, 10.182], [7.992, 7.278, 5.829], [9.225, 3.969, 0.936], [6.762, 8.524, 0.007], [5.373, 1.691, 5.776], [7.509, 1.617, 1.289], [8.918, 10.708, 9.764]], "O": [[7.559, 0.767, 8.98], [10.358, 10.122, 5.582], [8.24, 9.25, 10.573], [0.889, 9.915, 8.13], [2.149, 9.669, 10.766], [6.189, 3.386, 8.694], [6.653, 2.857, 6.012], [6.28, 7.347, 6.151], [10.168, 6.226, 3.923], [7.776, 9.311, 5.909], [10.113, 8.458, 1.987], [5.454, 5.075, 1.112], [8.601, 3.972, 10.252], [3.466, 4.635, 3.198], [6.28, 9.401, 8.218], [2.396, 0.1, 5.504], [10.57, 10.173, 10.385], [9.146, 9.917, 8.12], [4.989, 5.041, 6.668], [1.802, 9.401, 3.601], [4.526, 2.713, 1.329], [0.61, 10.893, 1.592], [10.703, 2.99, 0.886], [4.777, 1.608, 4.178], [6.286, 0.704, 2.059], [1.805, 1.617, 8.156], [6.416, 7.157, 9.914], [8.556, 0.042, 3.679], [0.139, 4.814, 6.209], [0.806, 7.391, 0.246], [9.44, 7.505, 6.766], [5.355, 6.482, 3.764], [1.594, 1.513, 10.503], [0.386, 3.772, 8.869], [1.407, 6.615, 8.511], [4.665, 5.114, 9.447], [8.396, 0.931, 6.263], [3.591, 10.347, 8.42], [9.203, 5.612, 1.482], [2.773, 6.14, 5.829], [9.137, 3.375, 4.59], [0.266, 1.143, 3.837], [5.337, 9.551, 0.03], [8.282, 2.975, 2.056], [8.145, 7.85, 4.021], [3.921, 8.701, 5.675], [5.959, 9.423, 3.694], [3.529, 10.737, 1.923], [6.655, 2.409, 10.876], [8.067, 5.502, 5.566], [8.817, 3.17, 7.712], [3.87, 2.829, 9.672], [5.746, 0.1, 6.415], [2.092, 4.809, 10.664], [6.384, 4.006, 3.604], [8.845, 0.749, 0.54], [2.656, 4.232, 7.921], [1.142, 8.25, 6.156], [2.319, 3.165, 5.343], [4.333, 7.522, 7.862], [4.063, 8.057, 2.042], [0.113, 1.807, 6.295], [0.659, 4.084, 3.369], [10.0, 1.416, 9.401], [3.463, 7.379, 10.439], [6.968, 7.814, 1.658], [2.56, 1.928, 2.835], [4.108, 2.192, 6.89]], "Ti": [[2.013, 3.282, 9.624], [10.449, 2.523, 7.941], [9.267, 7.032, 2.611], [1.628, 5.528, 7.03], [4.572, 6.719, 6.092], [2.063, 1.68, 6.339], [1.608, 0.275, 3.097], [7.555, 10.636, 7.29], [9.783, 0.805, 5.025], [4.788, 9.515, 7.365], [0.375, 9.128, 0.706], [10.548, 9.002, 6.965], [4.528, 3.795, 7.904], [10.874, 1.295, 0.325], [4.548, 1.289, 2.404], [7.775, 2.734, 9.154], [3.72, 9.295, 0.759], [5.19, 3.603, 10.78], [1.966, 10.817, 9.131]]}}, "structure_relaxed_by_dft": {"cubic_cell_side_angstrom": 10.941, "positions_angstrom": {"Ge": [[4.808, 6.825, 9.424], [7.65, 9.63, 4.192], [5.139, 4.941, 2.82], [2.258, 3.471, 3.634], [7.505, 3.984, 4.973], [10.462, 4.628, 4.615], [2.294, 9.232, 5.274], [5.603, 7.969, 2.822], [1.901, 6.495, 10.215], [8.013, 7.291, 5.838], [9.224, 3.981, 0.944], [6.763, 8.545, 0.006], [5.379, 1.695, 5.784], [7.507, 1.623, 1.282], [8.937, 10.73, 9.775]], "O": [[7.586, 0.785, 8.974], [10.38, 10.143, 5.598], [8.235, 9.292, 10.598], [0.887, 9.964, 8.146], [2.151, 9.699, 10.77], [6.205, 3.398, 8.674], [6.664, 2.858, 6.019], [6.296, 7.339, 6.167], [10.217, 6.25, 3.945], [7.783, 9.319, 5.918], [10.139, 8.482, 2.005], [5.457, 5.083, 1.113], [8.614, 3.971, 10.266], [3.466, 4.645, 3.209], [6.305, 9.42, 8.227], [2.403, 0.103, 5.517], [10.577, 10.173, 10.421], [9.158, 9.93, 8.13], [4.99, 5.048, 6.668], [1.818, 9.424, 3.601], [4.535, 2.72, 1.35], [0.611, 10.916, 1.594], [10.699, 2.984, 0.89], [4.761, 1.589, 4.195], [6.292, 0.703, 2.068], [1.839, 1.632, 8.175], [6.424, 7.171, 9.935], [8.589, 0.032, 3.683], [0.147, 4.804, 6.229], [0.817, 7.408, 0.265], [9.476, 7.521, 6.767], [5.353, 6.495, 3.768], [1.592, 1.517, 10.524], [0.392, 3.768, 8.871], [1.43, 6.631, 8.536], [4.676, 5.117, 9.454], [8.414, 0.93, 6.261], [3.608, 10.363, 8.428], [9.209, 5.622, 1.508], [2.776, 6.161, 5.877], [9.158, 3.375, 4.595], [0.269, 1.152, 3.848], [5.33, 9.575, 0.02], [8.26, 2.996, 2.059], [8.159, 7.854, 4.022], [3.942, 8.721, 5.68], [5.969, 9.442, 3.705], [3.528, 10.763, 1.914], [6.642, 2.404, 10.88], [8.102, 5.51, 5.558], [8.838, 3.155, 7.72], [3.881, 2.835, 9.691], [5.762, 0.104, 6.426], [2.096, 4.806, 10.679], [6.374, 4.001, 3.624], [8.854, 0.772, 0.528], [2.663, 4.234, 7.943], [1.16, 8.282, 6.178], [2.314, 3.164, 5.348], [4.353, 7.54, 7.872], [4.052, 8.089, 2.048], [0.124, 1.789, 6.317], [0.655, 4.091, 3.37], [10.049, 1.39, 9.411], [3.475, 7.39, 10.466], [6.963, 7.839, 1.659], [2.555, 1.932, 2.829], [4.117, 2.203, 6.902]], "Ti": [[2.022, 3.276, 9.635], [10.473, 2.512, 7.952], [9.31, 7.044, 2.637], [1.63, 5.526, 7.064], [4.582, 6.73, 6.098], [2.072, 1.682, 6.353], [1.608, 0.282, 3.102], [7.569, 10.653, 7.302], [9.798, 0.807, 5.031], [4.802, 9.53, 7.372], [0.377, 9.143, 0.725], [10.574, 9.018, 6.977], [4.543, 3.806, 7.911], [10.887, 1.294, 0.325], [4.557, 1.278, 2.412], [7.777, 2.751, 9.159], [3.719, 9.315, 0.754], [5.183, 3.608, 10.816], [1.981, 10.843, 9.147]]}}, "run_times": ["melt and quench on the learned potential PET-MAD-S 1.6 (with VASP's single points, to correct its pressure), 6 runs (99 to 102 atoms): 5,816 to 9,157 s each on 4 vCPUs (AMD EPYC, Intel Xeon).", "r²SCAN+rVV10 relaxation in VASP, 6 runs (99 to 102 atoms): 546 to 6,914 s each on 16 vCPUs (AMD EPYC, Intel Xeon).", "r²SCAN response to a field in VASP, 4 runs (99 to 102 atoms): 1,301 to 4,723 s each on 16 vCPUs (AMD EPYC, Intel Xeon).", "r²SCAN response to a field in VASP (again, by damped steps, as the Born charges had missed their sum rule) (99 atoms): 6,562 s on 16 vCPUs (AMD EPYC).", "r²SCAN+rVV10 force constants in VASP, 4 runs (99 to 102 atoms): 1,236 to 2,719 s each on 16 vCPUs (AMD EPYC).", "r²SCAN+rVV10 elastic constants in VASP, 5 runs (99 to 102 atoms): 1,967 to 2,762 s each on 16 vCPUs (AMD EPYC, Intel Xeon).", "HSE06 levels in VASP, 4 runs (99 to 102 atoms): 223 to 447 s each on 16 vCPUs (AMD EPYC, Intel Xeon).", "r²SCAN optical spectrum in VASP, 4 runs (99 to 102 atoms): 769 to 1,433 s each on 16 vCPUs (AMD EPYC, Intel Xeon).", "r²SCAN+rVV10 elastic constants in VASP, with no result: 2,397 s on 16 vCPUs (Intel Xeon)."]}